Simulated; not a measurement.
{"layers_of": "NH2", "formula": "H2N", "series": "Only the coverage changes.", "face": "Al₃Ta(110)", "about": "Part of a network of reactions for the thermal atomic layer deposition of Al3Ta on itself. The slab was cut from the crystal at rev-vdW-DF2's lattice (a = 3.846, c = 8.550 Å), and is 8.1 Å thick, with its lowest 57% of atoms held and Al outermost. In rev-vdW-DF2 it had the lowest surface energy of 23 endings of 9 low-index faces that aren't polar, each in its smallest cell, at chemical potentials midway between those of the film's equilibria with its two neighbouring solids. In rev-vdW-DF2's tests of this slab with Cl, CO and an adatom, a finer k-mesh than the energies' moved an energy of adsorption by up to 0.01 eV (0.7%), a wider cell (where the site was the same) by 0.01 eV (0.6%), and more held layers by 0.04 eV (2.3%), where the percentages are of those energies' mean size.", "method": "Plane-wave PAW DFT in our DFT code. rev-vdW-DF2 made the structures and vibrations, from starts that learned potentials proposed, and r²SCAN+rVV10, optB88-vdW and RPBE are single points on those structures. optB88-vdW is close kin to rev-vdW-DF2, so their agreement shows little. RPBE has no dispersion, so it binds large fragments too weakly, to the slab and to each other. A star marks what is adsorbed. Energies are electronic, with no zero-point energy unless they say so. PET-MAD ran with D3 dispersion. The slab is Al66Ta18, with its lowest 48 atoms held, in a cell of 1.40 nm² by 25 Å, with a dipole correction. Its k-mesh is 2×2 shifted for structures and 3×3 for energies, which are extrapolated from a Gaussian smearing of 0.2 eV. Each energy had a search for lower electronic states. rev-vdW-DF2's also tested for a magnet, and the other methods have spin only where it found one. Each layer is the lowest that was found with every copy whole and touching the slab, and with no atom of the slab over about 1.8 Å from its site. It has to repeat with the cell, so an order that doesn't fit is missed. Copies may not come within bonding distance, of about 1.25 single bonds, except by metal, Si or B atoms, or as bare P. Nothing here tests a layer against breaking up, or against a compound of the film.", "known_errors": ["Against 9 binding energies of H, O and small molecules on Ru, Rh and Ir, derived from measurements, the mean absolute error was 0.33 eV (29% of the mean size) in rev-vdW-DF2, 0.49 (43%) in r²SCAN+rVV10, 0.33 (29%) in optB88-vdW and 0.29 (25%) in RPBE. In rev-vdW-DF2, all of them were too strong. RPBE's error is mostly that of NH₃ and two alkanes, which it binds too weakly or not at all. In rev-vdW-DF2, 7 differences between them of over 0.2 eV (0.61 on average) were 25% off, and 100% had the right sign. So rev-vdW-DF2 missed our pass mark (0.2 eV and 25%, with differences under 50% off and 85% right in sign). Trends between faces are barely tested. No measured case had a halogen, a precursor or a large ligand, or was on Mo or a compound.", "Against the 7 densest layers seen in vacuum on Ru and Rh, the mean absolute error was 0.10 of a layer (17% of the mean size) in rev-vdW-DF2, 0.14 (23%) in r²SCAN+rVV10, 0.10 (17%) in optB88-vdW and 0.08 (14%) in RPBE. Ours end where one more molecule binds by under 30 kT, partly at assumed temperatures, and Cl's and Br's were 56% and 31% too dense in rev-vdW-DF2, though slow sticking may limit the measured ones. Against 2 measured falls of binding with coverage on Ru, the mean absolute error was 0.18 eV (41% of the mean size) in rev-vdW-DF2, 0.15 (34%) in r²SCAN+rVV10, 0.18 (40%) in optB88-vdW and 0.07 (16%) in RPBE. So rev-vdW-DF2 met our pass mark (20% in the layers, and 0.2 eV and 50% in the falls). No measured case was of a large ligand, or on Mo or a compound.", "For 42 random fragments and faces, a search twice as long from another seed differed by 0.010 eV a copy on average over 216 counts (4% of their mean change with coverage), and 0.24 at worst, where no atom of the slab had moved by over 0.8 Å. Where one had, it was 0.037 eV a copy on average over 69 counts (11% of their mean change with coverage), and 0.23 at worst.", "In 54 random cases with no spin in the narrower cells, VASP's r²SCAN+rVV10 gave the changes in a copy's mean energy with coverage within 0.011 eV of this program's on average (2.4% of their mean size), and 0.05 eV at worst."], "search": "At each count the learned potential PET-MAD began 80 to 112 relaxations, of ordered and random arrangements and of changes to the lowest. Another learned potential also ranked the lowest, with short anneals. DFT relaxed up to 4 of each count, and a lower one may exist.", "reaction": "NH3(g) → NH2* + 0.5 H2(g)", "how_to_read": "A further copy's energy is the mean for those added since the row before. Structures have z from the clean slab's highest atom. Distances between copies leave out H. Only the last listed copy vibrates, with everything else still, and it needn't be a typical one.", "clean_face_in_rev-vdW-DF2": {"sides_Å": [[10.88, 0.0], [-2.72, 12.82]], "repeats_of_its_smallest_cell": 6, "work_function_eV": 4.01, "highest_atoms_Å": "Ta 2.72 0.00 -1.26; Ta 8.16 0.00 -1.26; Ta 5.44 4.28 -1.26; Ta 0.00 4.27 -1.26; Ta 2.72 8.55 -1.26; Ta 8.16 8.55 -1.26; Al 5.44 0.00 -1.05; Al 0.00 0.00 -1.05; Al 8.16 4.28 -1.05; Al 2.72 4.27 -1.05; Al 5.44 8.55 -1.05; Al 0.00 8.55 -1.05; Al 6.80 2.14 0.00; Al 1.36 2.14 0.00; Al -1.36 6.41 0.00; Al 4.08 6.41 0.00; Al 6.80 10.69 0.00; Al 1.36 10.69 0.00; Al 4.08 2.14 0.00; Al 9.52 2.14 0.00; Al 6.80 6.41 0.00; Al 1.36 6.41 0.00; Al 4.08 10.69 0.00; Al -1.36 10.69 0.00"}, "layers": [{"copies": 1, "per_nm²": 0.7, "each_further_copy_eV": {"rev-vdW-DF2": -1.2, "r²SCAN+rVV10": -1.26, "optB88-vdW": -1.26, "RPBE": -0.84, "range": "0.42 eV, 37% of their mean size (0.06 eV without RPBE)", "signs": "agree"}, "in_rev-vdW-DF2": {"copies_by_their_bonds": {"N to 2 Al": 1}, "bonds_to_the_slab_Å": {"N–Al": "1.99"}, "mean_bader_charge_e": -0.89, "work_function_eV": 3.76, "largest_move_of_a_slab_atom_Å": 0.1, "the_last_copy's_wavenumbers_cm-1": "145 316 437 585 768 788 1493 3310 3403", "structure_Å": "N 8.16 2.31 1.53; H 8.16 3.16 2.11; H 8.16 1.50 2.16"}}, {"copies": 4, "per_nm²": 2.9, "each_further_copy_eV": {"rev-vdW-DF2": -1.08, "r²SCAN+rVV10": -1.12, "optB88-vdW": -1.14, "RPBE": -0.7, "range": "0.44 eV, 44% of their mean size (0.06 eV without RPBE)", "signs": "agree"}, "mean_of_all_copies_eV": {"rev-vdW-DF2": -1.11, "r²SCAN+rVV10": -1.15, "optB88-vdW": -1.17, "RPBE": -0.73}, "in_rev-vdW-DF2": {"copies_by_their_bonds": {"N to 2 Al": 4}, "bonds_to_the_slab_Å": {"N–Al": "1.99 to 2.00"}, "to_the_nearest_other_copy_Å": "4.01 to 5.09", "mean_bader_charge_e": -0.91, "work_function_eV": 3.08, "largest_move_of_a_slab_atom_Å": 0.15, "the_last_copy's_wavenumbers_cm-1": "152 309 425 577 740 756 1486 3293 3398", "structure_Å": "N 8.16 2.31 1.52; H 8.16 3.16 2.11; H 8.16 1.49 2.13; N 0.00 10.54 1.52; H 0.00 9.73 2.15; H 0.00 11.40 2.09; N 5.42 6.61 1.53; H 5.41 5.80 2.17; H 5.43 7.47 2.09; N 0.01 6.54 1.54; H 0.03 5.68 2.10; H 0.01 7.34 2.18"}}, {"copies": 6, "per_nm²": 4.3, "each_further_copy_eV": {"rev-vdW-DF2": -0.91, "r²SCAN+rVV10": -0.93, "optB88-vdW": -0.97, "RPBE": -0.49, "range": "0.48 eV, 58% of their mean size (0.06 eV without RPBE)", "signs": "agree"}, "mean_of_all_copies_eV": {"rev-vdW-DF2": -1.04, "r²SCAN+rVV10": -1.08, "optB88-vdW": -1.1, "RPBE": -0.65}, "in_rev-vdW-DF2": {"copies_by_their_bonds": {"N to 2 Al": 6}, "bonds_to_the_slab_Å": {"N–Al": "1.96 to 2.01"}, "to_the_nearest_other_copy_Å": "3.08 to 4.00", "mean_bader_charge_e": -0.93, "work_function_eV": 2.76, "largest_move_of_a_slab_atom_Å": 0.24, "the_last_copy's_wavenumbers_cm-1": "156 306 422 567 722 738 1480 3286 3399", "structure_Å": "N 7.99 6.15 1.53; H 7.95 5.25 2.03; H 7.97 6.90 2.23; N 2.73 10.83 1.53; H 2.73 11.64 2.17; H 2.74 9.97 2.10; N 5.43 2.00 1.53; H 5.43 1.19 2.17; H 5.41 2.86 2.10; N 8.15 10.85 1.52; H 8.16 11.67 2.14; H 8.14 10.01 2.11; N 0.15 6.68 1.54; H 0.20 7.57 2.04; H 0.18 5.92 2.23; N 0.00 1.98 1.52; H -0.01 1.15 2.14; H 0.01 2.81 2.11"}}, {"copies": 8, "per_nm²": 5.7, "each_further_copy_eV": {"rev-vdW-DF2": -0.67, "r²SCAN+rVV10": -0.73, "optB88-vdW": -0.75, "RPBE": -0.19, "range": "0.56 eV, 96% of their mean size (0.08 eV without RPBE)", "signs": "agree"}, "mean_of_all_copies_eV": {"rev-vdW-DF2": -0.95, "r²SCAN+rVV10": -0.99, "optB88-vdW": -1.02, "RPBE": -0.54}, "in_rev-vdW-DF2": {"copies_by_their_bonds": {"N to 2 Al": 8}, "bonds_to_the_slab_Å": {"N–Al": "1.94 to 2.02"}, "to_the_nearest_other_copy_Å": "2.99 to 3.07", "mean_bader_charge_e": -0.94, "work_function_eV": 2.56, "largest_move_of_a_slab_atom_Å": 0.24, "the_last_copy's_wavenumbers_cm-1": "144 410 428 576 723 746 1478 3280 3377", "structure_Å": "N 8.00 6.17 1.54; H 7.95 5.28 2.05; H 7.99 6.94 2.22; N 2.52 10.91 1.55; H 2.44 11.77 2.12; H 2.53 10.11 2.19; N 5.64 1.91 1.55; H 5.72 1.06 2.12; H 5.63 2.72 2.19; N 2.72 2.54 1.54; H 2.74 3.50 1.93; H 2.72 1.88 2.33; N 8.35 10.93 1.54; H 8.44 11.79 2.09; H 8.35 10.14 2.19; N 0.16 6.65 1.54; H 0.21 7.54 2.05; H 0.17 5.89 2.22; N -0.20 1.89 1.54; H -0.28 1.03 2.09; H -0.19 2.69 2.19; N 5.44 10.28 1.54; H 5.42 9.33 1.93; H 5.44 10.95 2.33"}}, {"copies": 10, "per_nm²": 7.2, "each_further_copy_eV": {"rev-vdW-DF2": -0.59, "r²SCAN+rVV10": -0.62, "optB88-vdW": -0.68, "RPBE": -0.06, "range": "0.62 eV, 127% of their mean size (0.09 eV without RPBE)", "signs": "agree"}, "mean_of_all_copies_eV": {"rev-vdW-DF2": -0.88, "r²SCAN+rVV10": -0.92, "optB88-vdW": -0.95, "RPBE": -0.44}, "in_rev-vdW-DF2": {"copies_by_their_bonds": {"N to 2 Al": 10}, "bonds_to_the_slab_Å": {"N–Al": "1.94 to 2.04"}, "to_the_nearest_other_copy_Å": "2.91 to 2.98", "work_function_eV": 2.44, "largest_move_of_a_slab_atom_Å": 0.23, "the_last_copy's_wavenumbers_cm-1": "178 409 429 569 621 702 1473 3316 3416", "structure_Å": "N 2.48 6.29 1.56; H 2.41 5.51 2.22; H 2.46 7.16 2.11; N 8.40 6.30 1.57; H 8.47 5.52 2.24; H 8.42 7.17 2.11; N 8.40 10.80 1.56; H 8.47 11.59 2.22; H 8.42 9.94 2.11; N 2.47 10.80 1.57; H 2.40 11.58 2.23; H 2.45 9.93 2.11; N -0.01 1.64 1.51; H -0.06 0.67 1.84; H 0.00 2.27 2.32; N 5.44 6.63 1.54; H 5.44 7.48 2.12; H 5.44 5.82 2.17; N 2.73 2.63 1.51; H 2.77 3.60 1.84; H 2.72 2.01 2.32; N 5.44 10.47 1.54; H 5.44 9.63 2.13; H 5.44 11.28 2.17; N 5.45 1.60 1.50; H 5.49 0.63 1.83; H 5.44 2.22 2.32; N 8.15 2.67 1.50; H 8.10 3.64 1.82; H 8.15 2.06 2.32"}}, {"copies": 12, "per_nm²": 8.6, "mean_of_all_copies_eV": {"rev-vdW-DF2": -0.84, "r²SCAN+rVV10": -0.88, "optB88-vdW": -0.93, "RPBE": -0.4}, "in_rev-vdW-DF2": {"copies_by_their_bonds": {"N to 2 Al": 10, "N to 1 Al": 2}, "bonds_to_the_slab_Å": {"N–Al": "1.86 to 2.04"}, "to_the_nearest_other_copy_Å": "2.88 to 3.01", "work_function_eV": 2.52, "largest_move_of_a_slab_atom_Å": 1.58, "the_last_copy_is_bonded": "N to 2 Al", "the_last_copy's_wavenumbers_cm-1": "160 310 438 558 682 703 1484 3292 3388", "structure_Å": "N -2.74 6.28 1.52; H -2.72 5.40 2.08; H -2.77 7.08 2.16; N 0.41 1.97 1.72; H 0.18 1.01 2.02; H 0.91 2.42 2.49; N 2.71 11.09 1.59; H 2.72 12.03 2.00; H 2.70 10.41 2.36; N 8.51 1.65 0.88; H 8.30 1.20 1.78; H 9.15 0.97 0.39; N 3.14 1.67 0.86; H 2.95 1.20 1.75; H 3.82 1.03 0.34; N 0.23 6.72 1.56; H 0.35 7.59 2.11; H 0.25 5.93 2.21; N 5.19 6.72 1.53; H 5.11 7.59 2.06; H 5.03 5.92 2.17; N 3.14 15.10 1.81; H 2.94 14.26 2.37; H 3.71 15.73 2.40; N 3.72 4.19 2.55; H 2.91 4.81 2.52; H 3.76 3.75 3.48; N 9.10 3.82 2.70; H 8.91 3.08 3.38; H 9.61 4.54 3.22; N 5.63 10.39 1.59; H 5.75 9.52 2.12; H 5.60 11.16 2.27; N -0.22 10.40 1.58; H -0.33 9.53 2.11; H -0.21 11.17 2.25"}}, {"copies": 16, "per_nm²": 11.5, "mean_of_all_copies_eV": {"rev-vdW-DF2": -0.74, "r²SCAN+rVV10": -0.78, "optB88-vdW": -0.83, "RPBE": -0.26}, "in_rev-vdW-DF2": {"copies_by_their_bonds": {"N to 2 Al": 10, "N to 1 Al": 4, "H to 1 Ta; N to 2 Al and 1 Ta": 2}, "bonds_to_the_slab_Å": {"H–Ta": "2.19", "N–Al": "1.88 to 2.01", "N–Ta": "2.70"}, "to_the_nearest_other_copy_Å": "2.78 to 2.93", "mean_bader_charge_e": -0.9, "work_function_eV": 2.51, "largest_move_of_a_slab_atom_Å": 1.63, "the_last_copy_is_bonded": "N to 2 Al", "the_last_copy's_wavenumbers_cm-1": "205 390 406 519 685 747 1503 3262 3350", "structure_Å": "N -2.83 6.12 1.52; H -2.78 5.21 2.02; H -2.82 6.86 2.23; N 2.61 6.12 1.52; H 2.66 5.21 2.02; H 2.62 6.86 2.23; N 6.08 2.44 1.77; H 6.12 1.60 2.37; H 6.65 3.16 2.24; N 0.64 2.44 1.77; H 0.68 1.60 2.37; H 1.21 3.16 2.24; N 3.03 10.05 0.83; H 2.80 9.62 1.73; H 3.70 9.36 0.36; N -2.41 10.05 0.83; H -2.64 9.62 1.73; H -1.73 9.36 0.36; N 8.67 1.68 0.87; H 8.41 1.21 1.76; H 9.34 1.03 0.38; N 3.23 1.68 0.87; H 2.98 1.21 1.76; H 3.90 1.02 0.38; N -0.09 7.06 1.52; H -0.05 8.05 1.79; H -0.06 6.49 2.37; N 5.35 7.06 1.52; H 5.39 8.05 1.79; H 5.38 6.49 2.37; N -1.87 12.41 2.60; H -2.84 12.71 2.67; H -1.64 11.95 3.48; N 3.57 12.41 2.60; H 3.80 11.95 3.48; H 2.60 12.71 2.67; N 3.57 3.80 2.72; H 3.40 2.99 3.33; H 4.07 4.47 3.31; N 9.00 3.80 2.72; H 9.51 4.47 3.31; H 8.84 2.99 3.33; N 5.80 10.68 1.80; H 5.64 9.84 2.37; H 6.33 11.32 2.42; N 0.36 10.68 1.80; H 0.20 9.83 2.37; H 0.89 11.32 2.42"}}, {"copies": 18, "per_nm²": 12.9, "mean_of_all_copies_eV": {"rev-vdW-DF2": -0.67, "r²SCAN+rVV10": -0.7, "optB88-vdW": -0.76, "RPBE": -0.16}, "in_rev-vdW-DF2": {"copies_by_their_bonds": {"N to 2 Al": 8, "N to 1 Al": 6, "H to 1 Ta; N to 2 Al and 1 Ta": 4}, "bonds_to_the_slab_Å": {"H–Ta": "2.18 to 2.23", "N–Al": "1.88 to 2.01", "N–Ta": "2.64 to 2.73"}, "to_the_nearest_other_copy_Å": "2.80 to 2.91", "mean_bader_charge_e": -0.88, "work_function_eV": 2.69, "largest_move_of_a_slab_atom_Å": 1.57, "the_last_copy_is_bonded": "N to 2 Al", "the_last_copy's_wavenumbers_cm-1": "255 410 428 608 685 825 1457 3184 3359", "structure_Å": "N 4.45 3.86 2.94; H 4.07 3.26 3.68; H 5.31 4.26 3.31; N 5.11 11.25 0.87; H 5.41 11.67 1.76; H 4.46 11.97 0.44; N -0.38 11.31 0.80; H -0.15 11.76 1.70; H -1.08 11.97 0.34; N 7.60 4.89 2.62; H 7.23 4.19 3.27; H 7.79 5.72 3.20; N 1.49 4.59 2.73; H 0.93 4.94 3.50; H 2.48 4.58 3.03; N 4.60 9.10 2.67; H 4.09 8.43 3.25; H 4.85 9.86 3.31; N 10.09 0.32 2.54; H 9.87 0.85 3.39; H 11.11 0.20 2.57; N 5.12 6.45 1.72; H 5.32 7.38 2.13; H 4.61 5.88 2.42; N -0.77 8.98 2.59; H -1.14 9.34 3.48; H 0.23 8.83 2.71; N -0.22 2.66 0.78; H 0.02 3.07 1.70; H -0.94 3.33 0.37; N 7.69 10.39 1.77; H 7.62 11.24 2.37; H 7.15 9.65 2.24; N 7.78 6.98 0.75; H 7.99 7.44 1.65; H 7.02 7.57 0.29; N 2.34 6.89 0.95; H 2.57 7.27 1.88; H 1.71 7.62 0.50; N -0.58 6.23 1.72; H -0.63 7.11 2.28; H -1.16 5.53 2.21; N 2.57 2.28 1.54; H 2.06 2.88 2.23; H 2.75 1.38 1.99; N 7.99 2.20 1.75; H 8.25 3.17 2.01; H 7.59 1.78 2.60; N 2.32 10.86 1.77; H 1.83 10.35 2.52; H 2.56 11.78 2.17; N 5.31 1.41 1.44; H 5.51 1.19 2.43; H 4.74 0.65 1.03"}}, {"copies": 22, "per_nm²": 15.8, "mean_of_all_copies_eV": {"rev-vdW-DF2": -0.29, "r²SCAN+rVV10": -0.32, "optB88-vdW": -0.37, "RPBE": 0.28}, "in_rev-vdW-DF2": {"copies_by_their_bonds": {"N to 2 Al": 8, "N to 1 Al": 6, "N to 1 Al and 1 Ta": 4, "H to 1 Ta; N to 2 Al": 2, "H to 1 Ta; N to 2 Al and 1 Ta": 2}, "bonds_to_the_slab_Å": {"H–Ta": "2.10 to 2.20", "N–Al": "1.87 to 2.06", "N–Ta": "2.27 to 2.51"}, "to_the_nearest_other_copy_Å": "2.62 to 2.78", "mean_bader_charge_e": -0.85, "work_function_eV": 2.31, "largest_move_of_a_slab_atom_Å": 1.63, "the_last_copy_is_bonded": "N to 1 Al", "the_last_copy's_wavenumbers_cm-1": "176 271 344 439 553 650 1482 3361 3443", "structure_Å": "N 7.03 2.63 1.92; H 7.90 3.01 2.31; H 6.65 2.00 2.63; N 1.59 2.64 1.92; H 2.46 3.01 2.31; H 1.20 2.01 2.63; N 3.02 5.79 1.66; H 2.48 4.96 1.41; H 3.35 5.68 2.62; N -2.42 5.79 1.65; H -2.96 4.96 1.40; H -2.09 5.68 2.62; N 7.19 7.65 3.19; H 7.40 6.81 3.74; H 6.66 8.26 3.81; N 1.76 7.65 3.19; H 1.95 6.81 3.74; H 1.23 8.26 3.81; N -2.12 10.60 2.44; H -2.36 10.08 3.28; H -2.12 11.60 2.67; N 3.32 10.60 2.44; H 3.08 10.08 3.28; H 3.32 11.60 2.67; N 4.68 3.53 0.75; H 5.47 3.47 1.44; H 4.02 4.22 1.11; N 10.12 3.54 0.75; H 10.91 3.48 1.44; H 9.46 4.22 1.11; N 6.16 10.34 2.23; H 6.20 11.32 2.53; H 6.33 9.78 3.07; N 0.72 10.34 2.23; H 0.77 11.33 2.53; H 0.89 9.78 3.07; N 1.97 -1.04 0.50; H 2.28 -0.44 1.29; H 0.96 -0.89 0.51; N 7.41 -1.03 0.50; H 7.72 -0.44 1.29; H 6.40 -0.89 0.51; N 0.41 6.05 0.86; H 0.33 5.37 1.62; H 0.96 5.58 0.08; N 5.85 6.05 0.86; H 5.77 5.37 1.62; H 6.40 5.58 0.08; N 4.47 8.08 2.08; H 3.63 8.11 2.68; H 5.22 7.75 2.70; N -0.97 8.08 2.08; H -1.81 8.11 2.68; H -0.22 7.75 2.70; N 4.56 -0.94 0.10; H 3.82 -1.51 -0.42; H 4.21 -0.44 0.95; N 10.00 -0.94 0.10; H 9.26 -1.51 -0.42; H 9.65 -0.44 0.95; N 9.61 0.85 2.19; H 8.94 1.21 2.87; H 10.50 0.76 2.69; N 4.17 0.85 2.19; H 3.49 1.21 2.87; H 5.06 0.77 2.69"}}], "denser_layers": "With 24 copies DFT's relaxations left no such layer: one of the slab's atoms left its site (4 starts); two copies came within bonding distance (1 start). So the last row is where the search ended, and a real layer may saturate before or after it.", "lower_structures": ["In rev-vdW-DF2, with 22 in the cell, a start in which one of the slab's atoms left its site ended 6.61 eV a cell lower, so that layer is at best metastable."], "whether_the_methods_agree_on_further_copies": {"margin_eV": 0.05, "on_each_member's_sign": {"agree": 5, "disagree": 0}, "on_each_pair's_order": {"agree": 10, "disagree": 0}}, "doubts": ["Some of these results are doubtful; see the notes after them."], "notes_on_the_results": {"doubts": ["With 12, 16, 18, 22 in the cell, atoms of the slab move by up to 1.6 Å, which the listed structures don't show. So those energies include a lifting of atoms or a rebuilding of the face, which wasn't searched for itself. They can lie several eV a cell above the lowest, so no further copy's energy is listed between such a row and the next."]}, "run_times": ["a search for a fragment's layers with the learned potential PET-MAD (174 atoms): 10,313 s on 16 vCPUs (AMD EPYC).", "anneals by molecular dynamics, and relaxations with a learned potential, and not DFT, 10 runs (87 to 156 atoms): 28 to 121 s each on one shared H100.", "relaxations with a learned potential, and not DFT, 10 runs (87 to 156 atoms): 1 to 7 s each on one shared H100.", "rev-vdW-DF2 relaxation of a slab in our DFT code, 39 runs (84 to 156 atoms): 35 to 674 s each on 16 vCPUs (AMD EPYC, Intel Xeon).", "rev-vdW-DF2 single point on a slab in our DFT code, with a search for lower electronic states, 11 runs (84 to 150 atoms): 18 to 455 s each on 16 vCPUs (AMD EPYC, Intel Xeon).", "r²SCAN+rVV10 single point on a slab in our DFT code, with a search for lower electronic states, 10 runs (84 to 150 atoms): 126 to 268 s each on 16 vCPUs (AMD EPYC).", "optB88-vdW single point on a slab in our DFT code, with a search for lower electronic states, 10 runs (84 to 150 atoms): 29 to 90 s each on 16 vCPUs (AMD EPYC).", "RPBE single point on a slab in our DFT code, with a search for lower electronic states, 10 runs (84 to 150 atoms): 28 to 66 s each on 16 vCPUs (AMD EPYC).", "rev-vdW-DF2 force constants of an adsorbate by finite differences in our DFT code, 9 runs (87 to 150 atoms): 299 to 467 s each on 16 vCPUs (AMD EPYC)."]}